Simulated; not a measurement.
{"formula": "InSiSe3", "space_group": "C2/m", "property": "effective masses", "method": {"name": "r²SCAN+rVV10 without spin–orbit coupling or phonons, as the bare bands' conductivity masses, averaged over each edge's carriers at 300 K", "program": "The DFT code and BoltzTraP2 26.3.1", "known_error": "In our tests against HSE06 with spin–orbit coupling, r²SCAN's mean masses were 8% off for the electrons of 12 semiconductors and 13% off for the holes of nine, which were mostly too light."}, "notes": ["The layers lie in the ab plane.", "A carrier's mass is the harmonic mean over directions.", "The distance to the next band is the least at one k-point, among the states within 0.1 eV of the edge.", "Coordinates of k are in the reciprocal axes of the conventional cell."], "caution": "The crystal's structure or ground state is in some doubt; see the notes after the results.", "structure": {"cell": {"a": 13.063, "b": 3.724, "c": 10.424, "beta": 91.78}, "sites": [["In", "4i", 0.0912, 0, 0.4362], ["Si", "4i", 0.403, 0, 0.2054], ["Se", "4i", 0.1432, 0, 0.9197], ["Se", "4i", 0.3118, 0, 0.3888], ["Se", "4i", 0.4239, 0, 0.7574]], "relaxed_in": "r²SCAN+rVV10", "starting_structure": "a calculated one from the Alexandria database"}, "values": {"electron_mass_mₑ": 0.32, "electron_masses_by_direction_mₑ": {"along b": 0.14, "at 15° from [101]": 0.56, "at 2° from [10−1]": 1.4}, "electron_mass_within_layers_mₑ": 0.25, "electron_density_of_states_mass_mₑ": 0.72, "effective_density_of_conduction_states_at_300_K_per_cm3": 1.5e+19, "conduction_bottom_at": "near k = (0.54, 0, −0.2)", "distance_to_the_next_conduction_band_eV": 0.32, "hole_mass_mₑ": 0.9, "hole_masses_by_direction_mₑ": {"along b": 0.53, "at 3° from the normal to the bc plane": 0.8, "at 3° from c": 4.6}, "hole_mass_within_layers_mₑ": 0.64, "hole_density_of_states_mass_mₑ": 1.6, "effective_density_of_valence_states_at_300_K_per_cm3": 5.3e+19, "valence_top_at": "near k = (0, 0.15, 0)", "distance_to_the_next_valence_band_eV": 0.51}, "ground_state": {"method": "r²SCAN+rVV10", "program": "dft", "energy_above_hull_meV_per_atom": 112, "magnetic_order": "none"}, "notes_on_the_results": {"notes": ["The remaining notes are on the crystal's structure and ground state.", "The crystal lies 112 meV per atom above another structure of this formula, one built by analogy with a form of InSiTe₃, in space group P-31m.", "At its size, the gap in r²SCAN+rVV10 is typically 20 to 40% too narrow, by our tests, and can be under half the real one."]}, "run_times": {"this_property": ["r²SCAN+rVV10 single point with band energies, 5 runs (10 atoms, 40 k-points): from 8 s (bands at 64 k-points) to 15 s (bands at 320 k-points) on 16 vCPUs (AMD EPYC), summing to 60 s.", "r²SCAN+rVV10 single point with band energies, 2 runs (10 atoms, 40 k-points): 8 s (bands at 2 k-points) and 15 s (bands at 25 k-points) on 4 vCPUs (AMD EPYC).", "BoltzTraP2, band interpolation and Boltzmann transport (10 atoms, 3 bands, 577 irreducible k-points): 35 s on 4 vCPUs (AMD EPYC).", "Together these used 20 vCPU-minutes."]}}